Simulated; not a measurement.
{"formula": "ScNb4C4", "space_group": "I4/m", "property": "plasma frequency and Fermi velocity", "method": {"name": "r²SCAN", "program": "The DFT code and BoltzTraP2 26.3.1", "known_error": "In our tests on 28 metals, its plasma frequencies missed the measured ones by 13% in the median and were mostly too high, most of all in the magnets Fe and FeSn, at 1.7 and 2.6 times the measured."}, "notes": ["BoltzTraP2 interpolated the bands from 282 irreducible k-points. The sums over the Fermi surface are at 300 K, without spin–orbit coupling. The plasma frequency is Drude's, unscreened. All electrons are taken to have one mean free path λ, which isn't calculated. Correlations that make electrons heavier are left out."], "values": {"plasma_frequency_eV": 3.87, "rms_fermi_velocity_1e5_m_per_s": 6.08, "resistivity_times_mean_free_path_1e-16_ohm_m2": 20.5, "lowest_plasma_frequency_eV": 2.83, "highest_plasma_frequency_eV": 5.37, "resistivity_times_mean_free_path_along_best_axis_1e-16_ohm_m2": 11.4, "resistivity_times_mean_free_path_along_worst_axis_1e-16_ohm_m2": 34.2}, "structure": {"cell": {"a": 7.18, "c": 4.446}, "sites": [["Sc", "2a", 0, 0, 0], ["Nb", "8h", 0.1808, 0.3841, 0], ["C", "8h", 0.0992, 0.6973, 0]], "relaxed_in": "r²SCAN", "starting_structure": "a calculated one from the Alexandria database"}, "ground_state": {"method": "r²SCAN", "program": "dft", "energy_above_hull_meV_per_atom": 0, "magnetic_order": "none"}, "notes_on_the_results": {"notes": ["The plasma frequency is 2.83 eV in the ab plane and 5.37 along c, with a root mean square of 3.87. On their own k-mesh, these sums have 0.20 states per eV and atom at the Fermi level.", "The resistivity times λ is 34.2 × 10⁻¹⁶ Ω m² in the ab plane and 11.4 along c, with a harmonic mean of 20.5."]}, "run_times": {"this_property": ["r²SCAN single point with band energies (9 atoms, 384 k-points, bands at 112 k-points): 15 s on 4 vCPUs (AMD EPYC).", "r²SCAN single point with band energies, 2 runs (9 atoms, 384 k-points): 8 s (bands at 320 k-points) and 11 s (bands at 282 k-points) on 16 vCPUs (AMD EPYC).", "BoltzTraP2, band interpolation and Boltzmann transport, 2 runs (9 atoms, 4 bands): 5 s (112 irreducible k-points) and 5 s (282 irreducible k-points) on 4 vCPUs (AMD EPYC).", "Together these used 6.7 vCPU-minutes."]}}